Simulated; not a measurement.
{"formula": "BaLa2Ru", "space_group": "R3m", "property": "orbital make-up of the electronic states", "method": {"name": "r²SCAN, with Löwdin's projections of the states", "program": "our DFT code", "known_error": "In our tests on 61 crystals, our DFT code and VASP agreed within 0.05 eV on a centre and 1 point on a share nine times in ten, but another choice of orbitals often changes a share by 10 to 60% of itself, and typically moves a centre by 0.1 eV, or by 0.3 for an early metal's d and 0.7 for a metal's p."}, "notes": ["Our DFT code projects the states on free atoms' orbitals, made orthogonal by Löwdin's method, and our own script averages over energy, so counts and shares are approximate.", "A shell's centre is the mean energy of the middle 80% of its filled states, over all its element's atoms, and its marks are the means around their 10% and 90% points. Its count includes its share of the bonds, so a formally empty shell has one too.", "Energies are from the Fermi level, and states are counted down to −12 eV, or −17 for Ba 5p and La 5d. A shell may have gaps between its marks, so its centre is a mean and needn't be a level. Weight in a distant band can pull a mark far out, and the centre too.", "Densities of states are of both spins, and are converged to about 5%, except beside narrow peaks and in dips. Those at the Fermi level are averaged over about 0.1 eV, so beside a steep edge they take in its tail.", "The rest of the states lies in shells that aren't named, such as most elements' outer s, or in no orbital, as between the atoms. Most metals' empty p shells aren't projected on, so their neighbours' counts and shares take in part of that weight.", "The empty d shell of Ba is projected on for the shares, and not for the counts.", "The d shells of Ba and La are wide enough to take in part of the neighbours' states, so their weight in the filled states and at the Fermi level can be too high.", "The f shell of La is empty in the free atom, so its count is mixed in from other states, and its weight in the filled states and at the Fermi level depends much on the projection.", "These states are calculated without spin–orbit coupling, which would split Ba 5p.", "The remaining notes are on the crystal's structure and ground state.", "r²SCAN can give a metal moments that are too large, or that the real one lacks, and can choose the wrong order."], "structure": {"cell": {"a": 4.278, "c": 29.659}, "sites": [["Ba", "3a", 0, 0, 0], ["La", "3a", 0, 0, 0.2174], ["La", "3a", 0, 0, 0.4543], ["Ru", "3a", 0, 0, 0.8356]], "relaxed_in": "r²SCAN", "starting_structure": "a calculated one from the Alexandria database"}, "values": {"filled_shells": {"Ba 5p": {"electrons_per_atom": 6.0, "centre_eV": -14.52, "lower_mark_eV": -14.7, "upper_mark_eV": -14.3}, "La 5d": {"electrons_per_atom": 2.1, "centre_eV": -1.51, "lower_mark_eV": -2.6, "upper_mark_eV": -0.4}, "La 4f": {"electrons_per_atom": 0.2, "centre_eV": -1.5, "lower_mark_eV": -2.2, "upper_mark_eV": -0.5}, "Ru 4d": {"electrons_per_atom": 7.5, "centre_eV": -1.74, "lower_mark_eV": -2.5, "upper_mark_eV": -1.1}}, "states_at_the_fermi_level_per_eV_per_atom": 0.44, "mean_states_per_eV_per_atom_in_ranges_from_the_fermi_level": {"−1.5 to 0 eV": 1.2, "−0.3 to 0 eV": 0.66, "0 to 0.3 eV": 0.72, "0 to 1.5 eV": 1.29}, "shares_at_the_fermi_level_percent": {"Ba 5d": 42, "La 5d": 34, "Ru 4d": 7, "La 4f": 3, "the rest": 15}, "states_at_the_fermi_level_per_eV_per_atom_of_its_element": {"Ba 5d": 0.73, "La 5d": 0.29, "La 4f": 0.024, "Ru 4d": 0.12}}, "ground_state": {"method": "r²SCAN", "program": "our DFT code", "energy_above_hull_meV_per_atom": null, "magnetic_order": "ferromagnetic"}, "notes_on_the_results": {"notes": ["Within 1.5 eV of the Fermi level the density of states, per eV and atom and averaged over about 0.1 eV, is highest (2.21) at −1.35 eV. It stays above half of that from −2.23 to −0.93 eV, which reaches beyond those 1.5 eV. Within 1.5 eV of the Fermi level it is lowest (0.44) at the Fermi level."]}, "run_times": {"this_property": ["Our DFT code, r²SCAN single point with density of states, 2 runs (4 atoms, 1,728 k-points, 30×30×30 k-mesh for the density of states, spin-polarised): 8.0 to 10 min each on 16 vCPUs (Intel Xeon).", "Of these, the runs added for the analysis of the shells (methods run: r²SCAN) used 2.1 vCPU-hours.", "Of these, the runs added for the analysis of the Fermi level (methods run: r²SCAN) used 2.8 vCPU-hours.", "A calculation may also rest on runs that weren't added for it."]}}